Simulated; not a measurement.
{"formula": "La3Ag4Ga2", "space_group": "C2/m", "property": "electric field gradients and quadrupole couplings", "method": {"name": "r²SCAN", "program": "dft", "known_error": "In our tests on 74 crystals, 83 quadrupole couplings of various elements lay typically 10% from the measured ones, and within 25% four times in five, though small ones can be far off."}, "notes": ["The gradients are for atoms at rest. Vzz is the tensor's principal value of largest size. A coupling is the size of eQVzz/h, for the isotope's tabulated quadrupole moment Q (Stone, IAEA, INDC(NDS)-0833, 2021). A site's number counts its element's sites in the structure's order."], "caution": "Some of these results are doubtful; see the notes after them.", "values": {"sites": {"La1": {"Vzz_1e21_V_per_m2": -4.58, "asymmetry": 0.8, "isotope": "139La", "quadrupole_coupling_size_MHz": 22.8, "highest_NQR_line_MHz": 4.55}, "La2": {"Vzz_1e21_V_per_m2": 4.43, "asymmetry": 0.53, "isotope": "139La", "quadrupole_coupling_size_MHz": 22.1, "highest_NQR_line_MHz": 4.59}, "Ag1": {"Vzz_1e21_V_per_m2": 12.4, "asymmetry": 0.52}, "Ag2": {"Vzz_1e21_V_per_m2": 12.9, "asymmetry": 0.62}, "Ga": {"Vzz_1e21_V_per_m2": 7.47, "asymmetry": 0.01, "Vzz_axis": "at 84° to its shortest bond (to Ag)", "isotope": "69Ga", "quadrupole_coupling_size_MHz": 30.9, "highest_NQR_line_MHz": 15.5}}}, "structure": {"cell": {"a": 11.209, "b": 4.69, "c": 8.997, "beta": 112.17}, "sites": [["La", "2a", 0, 0, 0], ["La", "4i", 0.339, 0, 0.3304], ["Ag", "4i", 0.0715, 0, 0.3972], ["Ag", "4i", 0.2864, 0, 0.9425], ["Ga", "4i", 0.3814, 0, 0.7119]], "relaxed_in": "r²SCAN", "starting_structure": "a calculated one from the Alexandria database"}, "ground_state": {"method": "r²SCAN", "program": "dft", "energy_above_hull_meV_per_atom": 42, "magnetic_order": "none"}, "notes_on_the_results": {"notes": ["By Löwdin's projections, Ga's p orbital along the axis of Vzz holds 0.80 electrons, and the two across it 0.92 each on average. These counts move charge from anions to cations, so they compare only between sites with like neighbours, and to about 0.03 electron. In our tests an imbalance of under 0.2 electron followed the gradient poorly.", "At La1, La2, Ag1 and Ag2, a coarser mesh of k-points may change the gradient by up to a quarter, or by 0.04 × 10²¹ V/m² where it is small.", "Where the asymmetry is near 1, Vzz's sign and axis say little."]}, "run_times": {"this_property": ["r²SCAN single point with electric field gradients, 2 runs (9 atoms): 21 s (864 k-points) and 46 s (1,944 k-points) on 16 vCPUs (AMD EPYC).", "r²SCAN single point (9 atoms, 480 k-points): 20 s on 16 vCPUs (AMD EPYC).", "Together these used 23 vCPU-minutes."]}}